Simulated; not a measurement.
{"formula": "Pd14SnTe", "space_group": "P4/mmm", "property": "Bader charges", "method": {"name": "r²SCAN, with Bader's analysis of the density", "program": "our DFT code", "known_error": "In our tests on over 100 crystals, our DFT code's and VASP's mean charges of an element differed by 0.01 e in the median, and by about 0.3 e at most, in perchlorates, where our DFT code's match a calculation with all the electrons."}, "notes": ["Sites are numbered by element in the order of the structure's list, and are given only where an element's atoms differ by 0.05 e or more.", "A Bader charge is not an oxidation state: in a salt it's usually smaller, and in an alloy it also counts how the atoms share the space.", "Our own script averages the atoms' charges, and gives any maximum of the density on a bond between two like atoms of a non-metal or metalloid to those atoms.", "Electrons between the atoms, as in an electride, count as an atom's unless the density has a maximum there.", "The values leave out spin–orbit coupling."], "values": {"mean_charges_e": {"Pd": -0.1, "Sn": 0.91, "Te": 0.45}, "charges_of_unlike_sites_e": {"Pd1": -0.04, "Pd2": -0.05, "Pd3": -0.16, "Pd4": -0.04, "Pd5": -0.11}, "mean_basin_volumes_Å3": {"Pd": 15.5, "Sn": 15.1, "Te": 17.8}}, "structure": {"cell": {"a": 5.739, "c": 7.569}, "sites": [["Pd", "1a", 0, 0, 0], ["Pd", "1c", 0.5, 0.5, 0], ["Pd", "2e", 0, 0.5, 0.5], ["Pd", "2f", 0, 0.5, 0], ["Pd", "8r", 0.2495, 0.2495, 0.2489], ["Sn", "1b", 0, 0, 0.5], ["Te", "1d", 0.5, 0.5, 0.5]], "relaxed_in": "r²SCAN", "starting_structure": "a calculated one from the Alexandria database"}, "ground_state": {"method": "r²SCAN", "program": "our DFT code", "energy_above_hull_meV_per_atom": 30, "magnetic_order": "none"}, "run_times": {"this_property": ["Our DFT code, r²SCAN single point with Bader charges (16 atoms, 864 k-points): 34 s on 16 vCPUs (Intel Xeon)."]}}